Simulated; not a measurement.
{"formula": "Au4AlSn5", "space_group": "C2/m", "property": "optical response and colour of a metal", "method": {"name": "r²SCAN", "program": "dft", "known_error": "In our tests on 21 metals, its reflectance near 633 nm missed the measured one by 4 percentage points in the median, but by 19 to 28 in copper, TiN and AuAl₂, and in an earlier test by 38 in VN."}, "notes": ["The spectrum is that of independent particles, without local fields or spin–orbit coupling. The free electrons' damping isn't calculated, but taken as 0.1 eV. The transitions between bands are smeared by 0.1 eV, and their lifetimes, which would smooth peaks and dips, are left out.", "A reflectance is a flat surface's at normal incidence, and the colour is that of its mirror reflection in daylight. They and ε are means over polarisations. The film is free-standing and has that mean ε, and the sunlight is AM1.5G. The sphere is far smaller than the wavelength, and a value for a range is a mean over photon energy.", "r²SCAN puts the filled d bands of Au too high, so any transitions from them begin too low, in a true metal by some tenths of an eV.", "The lowest plasmon is taken as the first energy at which ε₁ rises through zero with an ε₂ under 2, or under 5 if that zero is sharp. The strongest peak of energy loss can lie far higher. Over 8 eV ε₁ often grazes zero, so the plasmon can be many eV wide, and another zero could have counted. Its energy hasn't been tested against measurement."], "structure": {"cell": {"a": 18.194, "b": 4.17, "c": 6.953, "beta": 113.74}, "sites": [["Au", "4i", 0.1517, 0, 0.0654], ["Au", "4i", 0.4724, 0, 0.1932], ["Al", "2a", 0, 0, 0], ["Sn", "2c", 0, 0, 0.5], ["Sn", "4i", 0.3159, 0, 0.1894], ["Sn", "4i", 0.3611, 0, 0.673]], "relaxed_in": "r²SCAN", "starting_structure": "a calculated one from the Alexandria database"}, "values": {"unscreened_plasma_energy_of_free_electrons_eV": 5.58, "least_unscreened_plasma_energy_over_polarisations_eV": 3.82, "polarisation_of_plasmon_and_onset": "in the direction in which the crystal conducts best", "lowest_plasmon_eV": 11.25, "interband_onset_eV": null, "reflectance_percent": {"450 nm": 69, "550 nm": 70, "633 nm": 71, "650 nm": 72}, "permittivity_at_633_nm": {"ε1": -16, "ε2": 23}, "interband_ε2": {"0.5 eV": 126, "0.75 eV": 71, "1 eV": 55, "1.25 eV": 40, "1.5 eV": 31, "2 eV": 22, "3 eV": 11, "5 eV": 4.0}, "plasmonic_quality_−ε1/ε2_at_633_nm": 0.7, "colour_CIELAB": {"L*": 87, "a*": 0, "b*": 1, "C*": 1}, "sunlight_absorbed_by_an_opaque_piece_percent": 26, "daylight_through_a_10_nm_film_percent": 18, "width_of_hyperbolic_range_eV": 0.0, "absorption_of_a_small_sphere_in_water_um2_per_um3": {"400 to 700 nm": 12, "700 to 1350 nm": 3.0}, "mean_interband_ε2_from_800_to_2500_nm": 59}, "ground_state": {"method": "r²SCAN", "program": "dft", "energy_above_hull_meV_per_atom": 126, "magnetic_order": "none"}, "notes_on_the_results": {"notes": ["The free electrons' plasma energy is 5.58 eV (6.5 at 4° from c, 6.0 along b and 3.8 nearly perpendicular to the bc plane). The plasmon is given for light polarised in the direction in which the crystal conducts best. With the transitions between bands, the lowest plasmon lies at 11.25 eV, where that polarisation's ε₁ rises through zero and ε₂, with the free electrons' part, is 0.86.", "For light polarised in the direction in which the crystal conducts best, the ε₂ of the transitions between bands is already over 1 at 0.3 eV, the lowest energy that is looked at, so no onset is given. A clear window, in which it stays under 1 just above the plasmon, is looked for only where the plasmon lies under 5 eV.", "At 633 nm, by axis, ε is −27 + 20i nearly perpendicular to the ab plane, −12 + 20i along b and −9.4 + 29i at 9° from a. Depending on the polarisation, the reflectance runs from 66 to 80%, a contrast of 14 points.", "The absorption of a small sphere of it in water has no strong, clear peak between 0.5 and 5 eV, but rises to 135 μm² per μm³ by 5 eV. The sphere's plasmon needs ε₁ near −3.5 and a small ε₂."]}, "run_times": {"this_property": ["r²SCAN single point with independent-particle optics (10 atoms, 288 k-points, 146 bands, k·p interpolation between the k-points): 78 s on 16 vCPUs (Intel Xeon)."]}}